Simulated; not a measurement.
{"formula": "CdGa4As4Se", "space_group": "R3m", "property": "point defect", "of": {"defect": "Se vacancy"}, "method": {"name": "HSE06 supercell at one k-point, with the atoms held where r²SCAN left them after a search in PBEsol, and corrected for its size", "program": "VASP 6.6.1, with our DFT code for the band gap and the permittivities, and pydefect 0.10.1 for the correction", "known_error": "Seven anion vacancies' levels were 0.5 eV from measured ones on average."}, "notes": ["Charges from +2 to −2 were calculated, in a supercell of 70 atoms whose images lie 10.7 Å apart. There, at one mean-value k-point, away from Γ, VASP relaxed 13 defect structures with PBEsol, and then, with r²SCAN, the best at each charge that the defect held. A relaxation stops, often at its first step in the second functional, once it is predicted to gain under 4 meV more in the first or 8 meV in the second, and that gain is counted. One that runs out of steps may have up to 50 meV left. The size correction (after Kumagai and Oba) uses a static permittivity of 13.3 to 13.4 by axis."], "caution": "Some of these results are doubtful; see the notes after them.", "values": {"host_band_gap_eV": 1.11}, "structure": {"cell": {"a": 4.042, "c": 50.452}, "sites": [["Cd", "3a", 0, 0, 0], ["Ga", "3a", 0, 0, 0.1964], ["Ga", "3a", 0, 0, 0.4004], ["Ga", "3a", 0, 0, 0.5941], ["Ga", "3a", 0, 0, 0.7984], ["As", "3a", 0, 0, 0.0513], ["As", "3a", 0, 0, 0.2453], ["As", "3a", 0, 0, 0.4493], ["As", "3a", 0, 0, 0.8473], ["Se", "3a", 0, 0, 0.6422]], "relaxed_in": "r²SCAN", "starting_structure": "a calculated one from the Materials Project"}, "ground_state": {"method": "r²SCAN", "program": "our DFT code", "energy_above_hull_meV_per_atom": 24, "magnetic_order": "none"}, "notes_on_the_results": {"notes": ["VASP then ran HSE06 on four of the defect's structures and on the perfect cell, with the atoms held. Those are the states that were stable in r²SCAN or might become so, and the hybrid hasn't tested any other charge. The valence-band top is the perfect cell's highest level, moved by r²SCAN's step from its k-point to the true top, and the gap of 1.1 eV is HSE06's by our DFT code.", "As the Fermi level rises through the gap, the defect's charge seems to go from +2 to 0. (+2/0) isn't settled: at a charge of +1, not every starting structure settled in the search for a distortion that traps its electron. Whatever that state's energy, the charges +2 and 0 cross 0.15 eV above the valence-band top and 0.96 eV below the conduction-band bottom. The charge of 0 may not be stable at all, since the state at a charge of +1 may lie lower. No negative state was found to be stable in the gap (though the crossing (0/−1) lies only 0.03 eV inside the conduction band).", "Counting from the valence-band top, the study from r²SCAN's energies, in the same gap, has (0/−1) at 0.95 eV.", "At a charge of +2, its nearest Ga (at first 2.43 Å away) moves about 0.45 Å outwards, and its 3 nearest Cd (at first 2.64 Å away) move about 0.35 Å outwards. At a charge of 0, its nearest Ga (at first 2.43 Å away) moves about 0.05 Å outwards, and its 3 nearest Cd (at first 2.64 Å away) move about 0.6 Å inwards.", "Not every starting structure settled in the search for a distortion that traps an electron at a charge of +2, so a lower state at a charge of +1 may have been missed.", "The remaining notes are on the crystal's structure and ground state.", "At its size, the gap in r²SCAN is typically 20 to 40% too narrow, by our tests, and can be under half the real one."]}, "run_times": {"this_property": ["Our DFT code, r²SCAN single point (10 atoms, 49 k-points): 10 s on 4 vCPUs (AMD EPYC).", "Our DFT code, HSE06 single point with band energies (10 atoms, 100 k-points, bands at 1 k-point): 60 min on 16 vCPUs (AMD EPYC).", "Our DFT code, r²SCAN single point with band energies (10 atoms, 100 k-points, bands at 4 k-points): 12 s on 4 vCPUs (AMD EPYC).", "Our DFT code, r²SCAN DFPT Γ-point phonons, permittivity and Born charges with their ground state (10 atoms, 196 k-points, further k-points of its own for the field's response): 2.5 min on 16 vCPUs (AMD EPYC).", "pydefect, finite-size charge corrections, 19 runs: 2 to 5 s each on 4 vCPUs, summing to 51 s.", "Its runs, timed or not, include those on the perfect crystal, and the semilocal search for the defect's structures."]}}